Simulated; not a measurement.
{"formula": "Ca4HoO(BO3)3", "space_group": "Cm", "property": "Raman spectrum", "method": {"name": "harmonic modes at Γ, from force constants, Born charges and Raman tensors by perturbation theory in r²SCAN, with Placzek's formula for a powder's areas at 532 nm and 300 K, off resonance", "program": "Our DFT code, with our own scripts for the modes, their symmetries and their areas", "known_error": "In our tests on 40 insulators, half of 110 measured Raman lines were met within 1.4%, and nine in ten within 7%; the line of largest area was the one that is measured strongest in 8 of 10 crystals (whose spectra we took from memory), and no efficiency was set against a measured one."}, "notes": ["Strongest means of largest area. Widths aren't calculated, and a narrow line may stand taller.", "Only a few kinds of bond are examined in naming a mode's motion, so it may also stretch others.", "Our tests of these vibrations against measurement had no crystal with a partly filled 4f shell in the core.", "Stability away from Γ wasn't calculated.", "The remaining notes are on the crystal's structure and ground state.", "Ho is calculated as trivalent, with its 4f electrons held in the core, so their moment and levels are left out. Its PAW file is pslibrary's, regenerated with an added f projector that was set by agreement with VASP.", "The gap in r²SCAN is usually too narrow, but the 4f levels that are left out, above all Pr's and Tb's, can really lie inside a wide gap, and make the real one narrower still."], "values": {"lines_allowed_by_symmetry": 51, "strongest_line_cm-1": 941, "strongest_line_percent_of_area": 15, "strongest_line_efficiency_1e-9_per_cm_per_sr": 11, "total_efficiency_1e-9_per_cm_per_sr": 76, "lines": [{"frequency_cm-1": 61, "symmetry": "A″", "area_percent_of_strongest": 10, "kinetic_energy_and_motion": "O 46%, Ca 31%, Ho 22%"}, {"frequency_cm-1": 93, "symmetry": "A′", "area_percent_of_strongest": 9, "kinetic_energy_and_motion": "Ho 52%, O 27%, Ca 18%"}, {"frequency_cm-1": 105, "symmetry": "A″", "area_percent_of_strongest": 11, "kinetic_energy_and_motion": "Ca 59%, O 38%"}, {"frequency_cm-1": 112, "symmetry": "A′", "area_percent_of_strongest": 18, "kinetic_energy_and_motion": "Ca 58%, O 32%"}, {"frequency_cm-1": 128, "symmetry": "A′", "area_percent_of_strongest": 28, "kinetic_energy_and_motion": "O 41%, Ca 27%, Ho 23%"}, {"frequency_cm-1": 137, "symmetry": "A″", "area_percent_of_strongest": 7, "kinetic_energy_and_motion": "Ca 56%, O 35%"}, {"frequency_cm-1": 145, "symmetry": "A″", "area_percent_of_strongest": 17, "kinetic_energy_and_motion": "Ca 55%, O 44%"}, {"frequency_cm-1": 152, "symmetry": "A′", "area_percent_of_strongest": 23, "kinetic_energy_and_motion": "Ca 51%, Ho 30%, O 17%"}, {"frequency_cm-1": 162, "symmetry": "A″", "area_percent_of_strongest": 2, "kinetic_energy_and_motion": "O 61%, Ho 25%"}, {"frequency_cm-1": 175, "symmetry": "A′", "area_percent_of_strongest": 11, "kinetic_energy_and_motion": "O 60%, Ca 36%"}, {"frequency_cm-1": 198, "symmetry": "A″", "area_percent_of_strongest": 4, "kinetic_energy_and_motion": "Ca 66%, O 29%"}, {"frequency_cm-1": 213, "symmetry": "A″", "area_percent_of_strongest": 5, "kinetic_energy_and_motion": "O 57%, Ca 34%"}, {"frequency_cm-1": 241, "symmetry": "A″", "area_percent_of_strongest": 8, "kinetic_energy_and_motion": "O 65%, Ca 25%; shifts BO₃ groups"}, {"frequency_cm-1": 244, "symmetry": "A′", "area_percent_of_strongest": 18, "kinetic_energy_and_motion": "O 54%, Ca 37%"}, {"frequency_cm-1": 245, "symmetry": "A″", "area_percent_of_strongest": 9, "kinetic_energy_and_motion": "O 56%, Ca 33%"}, {"frequency_cm-1": 249, "symmetry": "A′", "area_percent_of_strongest": 17, "kinetic_energy_and_motion": "O 66%, Ca 26%; stretches Ho–O"}, {"frequency_cm-1": 254, "symmetry": "A′", "area_percent_of_strongest": 20, "kinetic_energy_and_motion": "O 71%, Ca 17%"}, {"frequency_cm-1": 264, "symmetry": "A′", "area_percent_of_strongest": 18, "kinetic_energy_and_motion": "O 57%, Ca 37%"}, {"frequency_cm-1": 272, "symmetry": "A″", "area_percent_of_strongest": 9, "kinetic_energy_and_motion": "O 80%, Ca 18%; turns BO₃ groups"}, {"frequency_cm-1": 282, "symmetry": "A′", "area_percent_of_strongest": 5, "kinetic_energy_and_motion": "Ca 59%, O 34%"}, {"frequency_cm-1": 294, "symmetry": "A′", "area_percent_of_strongest": 14, "kinetic_energy_and_motion": "Ca 44%, O 41%"}, {"frequency_cm-1": 296, "symmetry": "A″", "area_percent_of_strongest": 22, "kinetic_energy_and_motion": "O 60%, Ca 34%"}, {"frequency_cm-1": 301, "symmetry": "A″", "area_percent_of_strongest": 8, "kinetic_energy_and_motion": "O 45%, Ca 44%"}, {"frequency_cm-1": 304, "symmetry": "A′", "area_percent_of_strongest": 7, "kinetic_energy_and_motion": "O 59%, Ca 34%"}, {"frequency_cm-1": 306, "symmetry": "A″", "area_percent_of_strongest": 12, "kinetic_energy_and_motion": "O 63%, Ca 33%"}, {"frequency_cm-1": 312, "symmetry": "A′", "area_percent_of_strongest": 20, "kinetic_energy_and_motion": "O 66%, Ca 32%"}, {"frequency_cm-1": 313, "symmetry": "A″", "area_percent_of_strongest": 12, "kinetic_energy_and_motion": "O 72%, Ca 24%; turns BO₃ groups"}, {"frequency_cm-1": 324, "symmetry": "A′", "area_percent_of_strongest": 7, "kinetic_energy_and_motion": "O 62%, Ca 31%"}, {"frequency_cm-1": 330, "symmetry": "A″", "area_percent_of_strongest": 10, "kinetic_energy_and_motion": "O 59%, Ca 36%"}, {"frequency_cm-1": 341, "symmetry": "A′", "area_percent_of_strongest": 17, "kinetic_energy_and_motion": "O 68%, Ca 25%"}, {"frequency_cm-1": 378, "symmetry": "A″", "area_percent_of_strongest": 17, "kinetic_energy_and_motion": "O 86%"}, {"frequency_cm-1": 383, "symmetry": "A′", "area_percent_of_strongest": 45, "kinetic_energy_and_motion": "O 97%; stretches Ho–O"}, {"frequency_cm-1": 464, "symmetry": "A′", "area_percent_of_strongest": 11, "kinetic_energy_and_motion": "O 95%; stretches Ho–O"}, {"frequency_cm-1": 589, "symmetry": "A″", "area_percent_of_strongest": 5, "kinetic_energy_and_motion": "O 90%; bends BO₃ groups"}, {"frequency_cm-1": 599, "symmetry": "A″", "area_percent_of_strongest": 8, "kinetic_energy_and_motion": "O 90%; bends BO₃ groups"}, {"frequency_cm-1": 602, "symmetry": "A′", "area_percent_of_strongest": 1, "kinetic_energy_and_motion": "O 90%; bends BO₃ groups"}, {"frequency_cm-1": 612, "symmetry": "A′", "area_percent_of_strongest": 14, "kinetic_energy_and_motion": "O 91%; bends BO₃ groups"}, {"frequency_cm-1": 625, "symmetry": "A″", "area_percent_of_strongest": 1, "kinetic_energy_and_motion": "O 93%; bends BO₃ groups"}, {"frequency_cm-1": 631, "symmetry": "A′", "area_percent_of_strongest": 5, "kinetic_energy_and_motion": "O 89%; bends BO₃ groups"}, {"frequency_cm-1": 738, "symmetry": "A′", "area_percent_of_strongest": "<1", "kinetic_energy_and_motion": "B 79%, O 21%; bends BO₃ groups"}, {"frequency_cm-1": 744, "symmetry": "A″", "area_percent_of_strongest": "<1", "kinetic_energy_and_motion": "B 80%, O 20%; bends BO₃ groups"}, {"frequency_cm-1": 746, "symmetry": "A′", "area_percent_of_strongest": 3, "kinetic_energy_and_motion": "B 78%, O 21%; bends BO₃ groups"}, {"frequency_cm-1": 938, "symmetry": "A″", "area_percent_of_strongest": 2, "kinetic_energy_and_motion": "O 99%; stretches B–O symmetrically"}, {"frequency_cm-1": 941, "symmetry": "A′", "area_percent_of_strongest": 100, "kinetic_energy_and_motion": "O 99%; stretches B–O symmetrically"}, {"frequency_cm-1": 952, "symmetry": "A′", "area_percent_of_strongest": 50, "kinetic_energy_and_motion": "O 100%; stretches B–O symmetrically"}, {"frequency_cm-1": 1232, "symmetry": "A′", "area_percent_of_strongest": 8, "kinetic_energy_and_motion": "B 75%, O 25%; stretches B–O antisymmetrically"}, {"frequency_cm-1": 1259, "symmetry": "A″", "area_percent_of_strongest": 1, "kinetic_energy_and_motion": "B 75%, O 25%; stretches B–O antisymmetrically"}, {"frequency_cm-1": 1275, "symmetry": "A′", "area_percent_of_strongest": 1, "kinetic_energy_and_motion": "B 73%, O 27%; stretches B–O antisymmetrically"}, {"frequency_cm-1": 1294, "symmetry": "A″", "area_percent_of_strongest": "<1", "kinetic_energy_and_motion": "B 75%, O 25%; stretches B–O antisymmetrically"}, {"frequency_cm-1": 1318, "symmetry": "A′", "area_percent_of_strongest": 9, "kinetic_energy_and_motion": "B 72%, O 28%; stretches B–O antisymmetrically"}, {"frequency_cm-1": 1358, "symmetry": "A″", "area_percent_of_strongest": 1, "kinetic_energy_and_motion": "B 70%, O 30%; stretches B–O antisymmetrically"}], "optical_modes_by_where_symmetry_allows_them": {"Raman and infrared": "27A′ + 24A″"}, "mean_electronic_permittivity": 3.03}, "structure": {"cell": {"a": 8.05, "b": 15.956, "c": 3.514, "beta": 101.18}, "sites": [["Ca", "4b", 0, 0.1119, 0], ["Ca", "4b", 0.1198, 0.317, 0.324], ["Ho", "2a", 0.3619, 0, 0.6757], ["B", "2a", 0.7306, 0, 0.3717], ["B", "4b", 0.3078, 0.1936, 0.7534], ["O", "2a", 0.1912, 0, 0.0971], ["O", "2a", 0.556, 0, 0.2751], ["O", "4b", 0.1487, 0.1731, 0.5569], ["O", "4b", 0.3172, 0.4253, 0.42], ["O", "4b", 0.331, 0.2679, 0.9529], ["O", "4b", 0.4432, 0.14, 0.7471]], "relaxed_in": "r²SCAN", "starting_structure": "a calculated one from the Open Quantum Materials Database"}, "ground_state": {"method": "r²SCAN", "program": "our DFT code", "energy_above_hull_meV_per_atom": 5, "magnetic_order_without_4f_moments": "none"}, "notes_on_the_results": {"notes": ["In the vibration at 941 cm⁻¹, with the largest move of an atom taken as 0.1 Å, the first-order changes of length include 0.00 to +0.12 Å for B–O (1.37 to 1.39 Å long), −0.04 to 0.00 Å for Ho–O (2.21 to 2.37 Å long, and changing most at 2.33) and −0.09 to +0.02 Å for Ca–O (2.30 to 2.63 Å long, and changing most at 2.30).", "For the three strongest lines, the sites with at least 15% of the kinetic energy are: O5 (33%), O3 (33%) and O6 (33%) in the A′ line at 941 cm⁻¹; O4 (64%) and O2 (36%) in the A′ line at 952 cm⁻¹; O1 (86%) in the A′ line at 383 cm⁻¹. An element's sites are numbered in the structure's order.", "Polar modes are given at their transverse frequencies, with only the Raman area that is scattered within about 15 cm⁻¹ of those. Their longitudinal and oblique waves scatter at other frequencies, up to 1367 cm⁻¹, and are left out of the lines, the total and the shares."]}, "run_times": {"this_property": ["Our DFT code, r²SCAN DFPT Γ-point phonons, permittivity and Born charges with their ground state (18 atoms, 48 k-points): 8.1 min on 16 vCPUs (AMD EPYC).", "Our DFT code, r²SCAN DFPT Raman tensors and χ⁽²⁾ with their ground state (18 atoms, 20 k-points, 24-point k-mesh for the field's response in a reduced basis): 4.7 min on 16 vCPUs (AMD EPYC).", "Together these used 3.4 vCPU-hours."]}}